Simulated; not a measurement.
{"formula": "Sr3Pd2Bi3", "space_group": "Cmcm", "property": "optical response and colour of a metal", "method": {"name": "r²SCAN+rVV10", "program": "dft", "known_error": "In our tests on 21 metals, its reflectance near 633 nm missed the measured one by 4 percentage points in the median, but by 19 to 28 in copper, TiN and AuAl₂, and in an earlier test by 38 in VN."}, "notes": ["The spectrum is that of independent particles, without local fields or spin–orbit coupling. The free electrons' damping isn't calculated, but taken as 0.1 eV. The transitions between bands are smeared by 0.1 eV, and their lifetimes, which would smooth peaks and dips, are left out.", "A reflectance is a flat surface's at normal incidence, and the colour is that of its mirror reflection in daylight. They and ε are means over polarisations. The film is free-standing and has that mean ε, and the sunlight is AM1.5G. The sphere is far smaller than the wavelength, and a value for a range is a mean over photon energy. The dip is the lowest clear local minimum from 390 to 750 nm, and its place is only rough.", "The lowest plasmon is taken as the first energy at which ε₁ rises through zero with an ε₂ under 2, or under 5 if that zero is sharp. The strongest peak of energy loss can lie far higher. Over 8 eV ε₁ often grazes zero, so the plasmon can be many eV wide, and another zero could have counted. Its energy hasn't been tested against measurement."], "values": {"unscreened_plasma_energy_of_free_electrons_eV": 2.47, "least_unscreened_plasma_energy_over_polarisations_eV": 2.09, "polarisation_of_plasmon_and_onset": "along a", "lowest_plasmon_eV": 11.92, "interband_onset_eV": null, "reflectance_percent": {"450 nm": 43, "550 nm": 39, "633 nm": 41, "650 nm": 42}, "permittivity_at_633_nm": {"ε1": 4.3, "ε2": 12}, "dip_in_reflectance": {"wavelength_nm": 520, "reflectance_percent": 35}, "interband_ε2": {"0.5 eV": 21, "0.75 eV": 16, "1 eV": 14, "1.25 eV": 13, "1.5 eV": 14, "2 eV": 12, "3 eV": 11, "5 eV": 7.1}, "colour_CIELAB": {"L*": 69, "a*": 6, "b*": -4, "C*": 7}, "sunlight_absorbed_by_an_opaque_piece_percent": 57, "daylight_through_a_10_nm_film_percent": 38, "width_of_hyperbolic_range_eV": 0.0, "absorption_of_a_small_sphere_in_water_um2_per_um3": {"400 to 700 nm": 16, "700 to 1350 nm": 6.6}, "mean_interband_ε2_from_800_to_2500_nm": 15}, "structure": {"cell": {"a": 4.805, "b": 11.705, "c": 16.222}, "sites": [["Sr", "4c", 0, 0.1344, 0.25], ["Sr", "8f", 0, 0.4134, 0.1094], ["Pd", "8f", 0, 0.2984, 0.6021], ["Bi", "4c", 0, 0.8356, 0.25], ["Bi", "8f", 0, 0.1283, 0.0346]], "relaxed_in": "r²SCAN+rVV10", "starting_structure": "a calculated one from the Alexandria database"}, "ground_state": {"method": "r²SCAN+rVV10", "program": "dft", "energy_above_hull_meV_per_atom": 7, "magnetic_order": "none"}, "notes_on_the_results": {"notes": ["The free electrons' plasma energy is 2.47 eV (3.0 along a, 2.2 along b and 2.1 along c). The plasmon is given for light polarised along a, where the crystal conducts best. That polarisation's ε₁ first rises through zero at 1.08 eV, but with an ε₂ of 11 that is too damped to count as a plasmon. The lowest zero that is sharp, or has little loss, is the plasmon at 11.92 eV.", "Up to 8 eV, the mean ε₂ of the transitions between bands has a local peak of 13 at 2.8 eV. For light polarised along a, the ε₂ of the transitions between bands is already over 1 at 0.3 eV, the lowest energy that is looked at, so no onset is given. A clear window, in which it stays under 1 just above the plasmon, is looked for only where the plasmon lies under 5 eV.", "At 633 nm, by axis, ε is 6.2 + 9.2i along a, 1.2 + 14i along b and 5.5 + 14i along c. Depending on the polarisation, it reflects 35% along a, 46% along b and 43% along c, a contrast of 12 points by the unrounded values.", "Between 0.5 and 5 eV, a small sphere of it in water absorbs with its most prominent peak at 2.28 eV, where its cross-section for each volume is 16 μm² per μm³ and ε is 1.7 + 10i for the polarisation that absorbs most. By 5 eV that cross-section has risen further, to 66. The sphere's plasmon needs ε₁ near −3.5 and a small ε₂.", "From 3.88 eV to 4.99 eV, ε₁ is negative for one polarisation and positive for another, and that is the widest of several such stretches. But to count as hyperbolic it has to be larger in size than ε₂ in both, and no such range is 0.05 eV wide. Within that stretch it comes nearest at 4.44 eV, where ε is 1.4 + 8.6i along a, −0.54 + 7.3i along b and −0.89 + 7.3i along c."]}, "run_times": {"this_property": ["r²SCAN+rVV10 single point with independent-particle optics (16 atoms, 180 k-points, 286 bands, k·p interpolation between the k-points): 2.7 min on 16 vCPUs (AMD EPYC)."]}}